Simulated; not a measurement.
{"formula": "Ba4AgAuO6", "space_group": "Cmcm", "property": "large polarons", "method": {"name": "r²SCAN, by Fröhlich's model and Feynman's solution of it, from the band masses, the Born charges and the vibrations at Γ", "program": "dft", "known_error": "In our tests on six simple semiconductors and halides, the electrons' coupling lay within 20% of the value that follows from measurements in five (listed by Devreese, arXiv:cond-mat/0004497) and was half of it in CuCl (whose measured phonon we took from memory), and holes, edges of d or f bands and compounds of Pb, Bi or Po weren't tested."}, "notes": ["Spin–orbit coupling is left out. Where an edge is made of the levels of Au, other than s levels, it can change that carrier's mass severalfold, and the other values change with the mass.", "Masses are in electron masses, at the polar phonons' energy from each band edge, and α is the Fröhlich coupling. The model leaves out short-range forces, which can trap a carrier whatever its α.", "Here k is in the reciprocal vectors of the cell that is given.", "The remaining notes are on the crystal's structure and ground state.", "r²SCAN puts Cu's and Ag's filled d levels too high, so such a compound's gap is typically 0.8 to 1.5 eV too narrow, and can close."], "values": {"electron_frohlich_coupling": null, "electron_polaron_binding_meV": null, "electron_polaron_mass_m_e": null, "hole_frohlich_coupling": 2.7, "hole_polaron_binding_meV": 104, "hole_polaron_mass_m_e": 1.7, "mean_longitudinal_polar_phonon_meV": 37}, "structure": {"cell": {"a": 13.258, "b": 5.807, "c": 11.431}, "sites": [["Ag", "4c", 0, 0.4052, 0.25], ["Ba", "8e", 0.3536, 0, 0], ["Ba", "8g", 0.1457, 0.9338, 0.25], ["Au", "4a", 0, 0, 0], ["O", "8e", 0.1538, 0, 0], ["O", "8f", 0, 0.27, 0.6089], ["O", "8g", 0.1598, 0.4022, 0.25]], "relaxed_in": "r²SCAN", "starting_structure": "a measured one from the Crystallography Open Database"}, "ground_state": {"method": "r²SCAN", "program": "dft", "energy_above_hull_meV_per_atom": 0, "magnetic_order": "none"}, "notes_on_the_results": {"notes": ["ε∞ is 4.96 and ε₀ is 16.5, and 1/ε∞ − 1/ε₀, as a mean over directions, is 0.140. The longitudinal polar modes that screen most lie between 15 and 74 meV. One mean stands for them only roughly.", "Electrons, at a point near k = (1, 0, 0.39): the conductivity mass is 1.7, and α uses ⟨√m⟩² = 2.0. Summed over the polar modes, α is 4.06, and with a mean phonon of 36 meV the length √(ħ/2mω) is 7.2 Å. The polaron is bound by 157 meV, and its mass is 4.8. By direction and band, the masses run from about 1.4 to 5.9 or more, so one mass stands for them only roughly. The band is no ellipsoid, and by a rough estimate its warping could change the polaron's mass by a tenth to a fifth. Another valley at a point near k = (0, 0.25, 0), 0.11 eV further from the gap, is left out. None of these numbers for the electrons counts as a value, since their band is so far from a parabola that the conductivity mass may be far too light.", "Holes, at a point near k = (0, 0.24, 0): the conductivity mass is 0.94, and α uses ⟨√m⟩² = 0.95. Summed over the polar modes, α is 2.70, and with a mean phonon of 37 meV the length √(ħ/2mω) is 10.4 Å. The polaron is bound by 104 meV, and its mass is 1.7.", "Each band within 0.12 eV of an edge is calculated out to 0.4 Å⁻¹ from it, and interpolated smoothly between the calculated directions. The conductivity mass is from the carriers' mean squared speed in those bands, by Boltzmann's weights. Their kT is set to two fifths of the phonons' energy, so that a parabolic band's current would be carried at that energy.", "For the coupling and the range of masses, a band is taken as a parabola in each direction, which understates α and the polaron's mass where it flattens further out. Where it doesn't reach the phonons' energy, the parabola is fitted where it comes nearest to that, and is rough. In the coupling, a split-off band counts by its Boltzmann factor at 300 K, or is left out if it's over 0.04 eV away and flat in some direction. A polaron's mass is the conductivity mass times the factor that Feynman's whole solution gives for the ellipsoid that best fits its band."]}, "run_times": {"this_property": ["r²SCAN DFPT Γ-point phonons, permittivity and Born charges with their ground state (24 atoms, 40 k-points, further k-points of its own for the field's response): 8.4 min on 16 vCPUs (Intel Xeon).", "r²SCAN single point with band energies, 2 runs (24 atoms, 24 k-points): 21 s (bands at 99 k-points) and 33 s (bands at 106 k-points) on 16 vCPUs (AMD EPYC).", "r²SCAN single point with band energies, 6 runs (24 atoms, 24 k-points): from 17 s (bands at 1 k-point) to 3.6 min (bands at 169 k-points) on 4 vCPUs, summing to 5.5 min.", "Together these used 2.9 vCPU-hours."]}}